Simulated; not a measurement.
{"formula": "MgHg2S3", "space_group": "Imm2", "property": "point defect", "of": {"defect": "interstitial H"}, "method": {"name": "DD-RSH-CAM supercell at one k-point, with the atoms held where r²SCAN+rVV10 left them after a search in PBEsol, and corrected for its size", "program": "VASP 6.6.1, with our DFT code for the band gap and the permittivities, and pydefect 0.10.1 for the correction", "known_error": "Hydrogen's levels were 0.13 eV from measured ones on average in eight semiconductors."}, "notes": ["Charges from +1 to −1 were calculated, in a supercell of 48 atoms whose images lie 10.1 Å apart. There, at one mean-value k-point, away from Γ, VASP relaxed 13 defect structures with PBEsol, and then, with r²SCAN+rVV10, the best at each charge that the defect held. A relaxation stops, often at its first step in the second functional, once it is predicted to gain under 4 meV more in the first or 8 meV in the second, and that gain is counted. One that runs out of steps may have up to 50 meV left. The size correction (after Kumagai and Oba) uses a static permittivity of 13.0 to 15.6 by axis.", "Only its likeliest places were calculated, so a lower one may have been missed. Only the nearest neighbours are listed, so longer bonds may be left out.", "A shallow level's depth isn't the hybrid's own, since the model takes its mass and permittivity from the study in r²SCAN.", "The remaining notes are on the crystal's structure and ground state.", "Without spin–orbit coupling, a narrow gap in r²SCAN+rVV10 of a compound of Sb, Te, Hg or Tl can be too wide as well as too narrow."], "caution": "Some of these results are doubtful; see the notes after them.", "values": {"host_band_gap_eV": 1.96, "stable_charges": [1, 0], "transition_levels": [{"charges": "+1/0", "above_valence_band_eV": 1.95, "below_conduction_band_eV": 0.01, "kind": "shallow donor"}]}, "structure": {"cell": {"a": 4.125, "b": 12.313, "c": 5.781}, "sites": [["Mg", "2a", 0, 0, 0], ["Hg", "4d", 0, 0.3348, 0.0057], ["S", "2b", 0, 0.5, 0.2739], ["S", "4d", 0, 0.161, 0.2455]], "relaxed_in": "r²SCAN+rVV10", "starting_structure": "a calculated one from the Alexandria database"}, "ground_state": {"method": "r²SCAN+rVV10", "program": "our DFT code", "energy_above_hull_meV_per_atom": 54, "magnetic_order": "none"}, "notes_on_the_results": {"notes": ["VASP then ran DD-RSH-CAM on three of the defect's structures and on the perfect cell, with the atoms held. Those are the states that were stable in r²SCAN or might become so, and the hybrid hasn't tested any other charge. The valence-band top is the perfect cell's highest level, moved by r²SCAN's step from its k-point to the true top, and the gap of 2.0 eV is DD-RSH-CAM's by our DFT code. These values leave out spin–orbit coupling, which narrows the ground state's gap by 0.02 eV. DD-RSH-CAM's share of exact exchange falls from 100% at short range to 15% at long range, which is the inverse of the crystal's electronic permittivity, and is half way between at 0.4 Å.", "As the Fermi level rises through the gap, the defect's charge goes from +1 to 0. (+1/0) is shallow: no deeper state of its electron was found, and a hydrogen-like model with a calculated band mass of 0.15 free-electron masses binds it by roughly 0.01 eV. No negative state was found to be stable in the gap (though the crossing (+1/−1) lies only 0.48 eV inside the conduction band).", "Counting from the valence-band top, the study from r²SCAN+rVV10's energies, in HSE06's gap of 1.5 eV, has (+1/0) shallow, about 0.01 eV from the conduction-band bottom by a hydrogen-like model.", "At a charge of +1, it has 1 S at 1.36 Å, and one Hg atom has moved 0.8 Å away from it.", "In DD-RSH-CAM some of the charge is in a band at a charge of 0, so that state is left out.", "These further numbers aren't settled. A state at a charge of 0 isn't counted, since some of the charge is in a band. If it is counted, then by DD-RSH-CAM's own states, at +1, 0 and −1, (+1/0) lies 0.66 eV inside the conduction band. The energy of so spread an electron depends on the cell. At its one k-point, the perfect crystal's lowest empty level lies 1.08 eV above the conduction-band bottom, and the electron gains up to 0.26 eV by exchange with itself.", "Another form of this crystal is 1 meV per atom lower, so this one may be unstable to a distortion that this supercell can't hold."]}, "run_times": {"this_property": ["Our DFT code, r²SCAN DFPT permittivity and Born charges with their ground state (6 atoms, 144 k-points, 972-point k-mesh for the density and further k-points of its own for the field's response): 2.5 min on 4 vCPUs (Intel Xeon 6975P-C).", "Our DFT code, RPA@r²SCAN dielectric matrix at one q-point with its ground state (6 atoms, 9 k-points, 1,318 empty bands, 150 eV screening cutoff): 16 s on 16 vCPUs (AMD EPYC).", "Our DFT code, DD-RSH-CAM single point (6 atoms, 135 k-points): 29 s on 16 vCPUs (AMD EPYC).", "Our DFT code, r²SCAN single point, 2 runs (6 atoms): 4 s (64 k-points) and 12 s (243 k-points) on 4 vCPUs (Intel Xeon 6975P-C).", "Our DFT code, r²SCAN single point with band energies (6 atoms, 144 k-points, bands at 162 k-points): 7 s on 16 vCPUs (AMD EPYC).", "Our DFT code, r²SCAN single point with band energies (6 atoms, 144 k-points, bands at 4 k-points): 7 s on 4 vCPUs (Intel Xeon Platinum 8488C).", "Our DFT code, HSE06 single point (6 atoms, 135 k-points): 48 s on 16 vCPUs (AMD EPYC).", "Our DFT code, r²SCAN single point with band energies (6 atoms, 135 k-points, bands at 4 k-points): 10 s on 4 vCPUs (AMD EPYC).", "Our DFT code, r²SCAN DFPT Γ-point phonons, permittivity and Born charges with their ground state (6 atoms, 144 k-points, 972-point k-mesh for the density and further k-points of its own for the field's response): 58 s on 16 vCPUs (AMD EPYC).", "pydefect, finite-size charge corrections, 15 runs: 2 to 3 s each on 4 vCPUs (AMD EPYC), summing to 40 s.", "Its runs, timed or not, include those on the perfect crystal, and the semilocal search for the defect's structures."]}}